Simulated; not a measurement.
{"formula": "Sr5Ga3", "space_group": "I4/mcm", "property": "magnetic ground state among collinear orders", "method": {"name": "r²SCAN", "program": "dft", "known_error": "On metals with no moment on V to Ni or in an f shell in our tests, it told rightly whether a magnet has a net moment or is an antiferromagnet in 4 of 7, gave moments to 7 of 18 that have no magnetic order, and made weak magnets' moments several times too large. Its competing phases and elements may have used any of our builds. Put on one zero, their energies agreed within 0.13 meV per atom in nine of ten, but about one magnetic run in fifty ended in another state."}, "notes": ["The moments are spins alone, and a site's is that within a sphere whose radius is about 0.4 of its atom's shortest bond.", "A label such as Sr2 counts that element's sites, in the structure's order.", "The polarisation is averaged over about 0.1 eV."], "caution": "Some of these results are doubtful; see the notes after them.", "structure": {"cell": {"a": 8.34, "c": 16.287}, "sites": [["Sr", "4c", 0, 0, 0], ["Sr", "16l", 0.1795, 0.6795, 0.1441], ["Ga", "4a", 0, 0, 0.25], ["Ga", "8h", 0.3967, 0.8967, 0]], "relaxed_in": "r²SCAN", "starting_structure": "a calculated one, made by putting other elements into a structure from the Materials Project or the Crystallography Open Database and relaxing it with the learned potential PET-OMat"}, "values": {"magnetic_order": "ferromagnetic", "kind_of_order_is_decided_in_this_method": true, "net_moment_μB_per_formula_unit": 0.53, "magnetisation_T": 0.022, "site_moments_μB": {"Sr2": 0.03, "Ga1": -0.21}, "spin_polarisation_at_fermi_level_percent": 46, "list_of_orders": [{"order": "parallel spins", "energy_meV_per_magnetic_atom": 0}, {"order": "spins opposed in all of the Ga1–Ga1 pairs at 8.14 Å", "energy_meV_per_magnetic_atom": 14.6}, {"order": "no moments", "energy_meV_per_magnetic_atom": 36}]}, "ground_state": {"method": "r²SCAN", "program": "dft", "energy_above_hull_meV_per_atom": 12}, "notes_on_the_results": {"notes": ["By their coarse meshes of k-points, the list's energies can be several meV off.", "DFT often gives a metal weak moments that the real one lacks, so this one's may not be real.", "This is the lowest state found from nine collinear starts. The list's distances and energies, per magnetic atom, are from rougher runs with fewer k-points, on the structure relaxed from parallel spins. With the two compared states relaxed and with the full k-points, the best other state lies 13.2 meV per magnetic atom higher. The atoms that count as magnetic here are 1/3 of the Ga."]}}